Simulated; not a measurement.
{"formula": "Na2Te2O5", "space_group": "C2/c", "property": "point defect", "of": {"defect": "interstitial O"}, "method": {"name": "r²SCAN supercell at one k-point, searched from several starting structures in PBEsol, relaxed in VASP, given its energies by single points in our DFT code, corrected for its size, and set against HSE06's band edges", "program": "VASP 6.6.1 for the supercells' structures, with our DFT code for their energies, our DFT code for the band edges and the permittivity, and pydefect 0.10.1 for the correction", "known_error": "This sort of defect wasn't checked systematically, but donors' levels deeper than 0.1 eV were 0.4 eV from measured ones on average, and anion vacancies' 0.6 eV, and localised holes were up to 0.8 eV too deep; formation energies were 0.5 eV off for Schottky and Frenkel pairs, nearly all in halides, and a like calculation of neutral oxygen vacancies was 0.8 eV off. All those tests but the oxygen vacancies' had VASP's energies for the supercells, and not our DFT code's. The cells weren't relaxed again in our DFT code, which would usually change the energies only slightly."}, "notes": ["Charges from 0 to −2 were calculated, in a supercell of 72 atoms whose images lie 9.8 Å apart. There, at one mean-value k-point, away from Γ, VASP relaxed nine defect structures with PBEsol, and then, with r²SCAN, the best at each charge that the defect held. A relaxation stops, often at its first step in the second functional, once it is predicted to gain under 4 meV more in the first or 8 meV in the second, and that gain is counted. One that runs out of steps may have up to 50 meV left. The size correction (after Kumagai and Oba) uses a static permittivity of 6 to 40 by axis.", "The remaining notes are on the crystal's structure and ground state.", "The gap in r²SCAN is typically 20 to 30% too narrow, by our tests."], "caution": "Some of these results are doubtful; see the notes after them.", "values": {"host_band_gap_eV": 4.09, "stable_charges": [0, -1, -2], "further_charges_may_be_stable": true, "transition_levels": [{"charges": "0/-1", "above_valence_band_eV": null, "below_conduction_band_eV": null}, {"charges": "-1/-2", "above_valence_band_eV": 2.71, "below_conduction_band_eV": 1.38, "kind": "hole localised at the defect"}], "formation_energy_with_fermi_level_at_valence_band_top_eV": {"0": 1.0, "-1": 3.23, "-2": 5.95}, "formation_energy_with_fermi_level_in_mid_gap_eV": 1.0, "growth_for_these_energies": {"favours_the_defect": "most", "chemical_potentials_from_elements_at_0_K_eV": {"O": -1.16}, "in_equilibrium_with": ["solid NaTeO₃ (structure by analogy)"]}, "opposite_growth": {"chemical_potentials_from_elements_at_0_K_eV": {"O": -1.64}, "in_equilibrium_with": ["elemental Te", "solid Na₂TeO₃ from the Materials Project"], "adds_to_formation_energy_eV": 0.48}, "unpaired_electrons": {"0": 0, "-1": 1, "-2": 0}}, "structure": {"cell": {"a": 23.513, "b": 4.894, "c": 9.741, "beta": 102.63}, "sites": [["Na", "8f", 0.0511, 0.0174, 0.4111], ["Na", "8f", 0.1709, 0.0068, 0.706], ["Te", "8f", 0.06, 0.4954, 0.1779], ["Te", "8f", 0.1896, 0.4114, 0.4537], ["O", "8f", 0.046, 0.47, 0.861], ["O", "8f", 0.0523, 0.1194, 0.1549], ["O", "8f", 0.1459, 0.4958, 0.248], ["O", "8f", 0.1475, 0.0989, 0.4621], ["O", "8f", 0.2469, 0.252, 0.3654]], "relaxed_in": "r²SCAN", "starting_structure": "a measured one from the Crystallography Open Database"}, "ground_state": {"method": "r²SCAN", "program": "our DFT code", "energy_above_hull_meV_per_atom": 0, "magnetic_order": "none"}, "notes_on_the_results": {"notes": ["Aligned by the mean electrostatic potential, HSE06's valence-band top lies 0.48 eV below r²SCAN's, and its conduction-band bottom 0.26 eV above r²SCAN's, whose gap is 3.35 eV with the supercell's settings. These values leave out spin–orbit coupling, which narrows the ground state's gap by 0.04 eV. Unless it is said below, a deep level stays put while those edges move, so its depth changes by that edge's shift.", "The formation energies and levels are from single points in our DFT code with r²SCAN, at the same k-point, on the structures that VASP relaxed: the perfect cell's and the defect's at charges of 0, −1 and −2, and also as the trapped hole distorts it. The elements' energies are our DFT code's too, as the chemical potentials are. The structures, the spins, the orbitals that decide which states count and the relaxation that follows a capture are VASP's. So are r²SCAN's own gap and band edges above, and the energy by which the perfect crystal traps a carrier, which therefore compares only roughly with the energies here.", "The level (0/−1) isn't settled, since if the localised hole comes out too deep, it comes out too near the valence band. The crossing (0/−2) doesn't depend on that, and lies 2.47 eV above the valence-band top. At the level (−1/−2) the hole is localised on a pair of O that were 3.99 Å apart. Its energy is taken from the orbital that it empties, in the distorted cell with that orbital filled, since r²SCAN would spread it out, and moves with the valence-band top from r²SCAN to HSE06. In our tests holes that spread this far over their neighbours came out 0.2 to 0.3 eV too deep in a cell of the usual size.", "At a charge of −2, it has 2 Te at 2.09 to 2.20 Å and 2 Na at 2.36 to 2.43 Å. At a charge of 0, it has 1 Te at 1.80 Å and 1 Na at 2.32 Å. At a charge of −1 the defect has the localised hole. It is shared by two O, which close from 3.99 to 3.84 Å and hold 28% and 26% of its orbital. Another bond of 2.20 Å, between one O and one Te, lengthens by 0.26 Å.", "From its element at 0 K, whatever else that would form, it costs 1.16 eV less.", "The following capture's numbers are only for information, and aren't settled, since the carrier is loosely trapped, and in GaN such a one's emission came out 0.8 eV too low. At a charge of −1 the defect can capture an electron from the conduction-band bottom, which frees 1.38 eV. The atoms then move, by 4.0 amu^½ Å in mass-weighted distance, and give 1.00 eV to phonons, so the emission peaks at 0.38 eV. Of that relaxation, 0.39 eV is the correction for the cell's size, mostly for the ions' polarisation beyond it. The motion and its forces are only those within the cell. By the forces that set off that motion, the phonons' mean energy is 54 meV, and so the Huang–Rhys factor is 19. That makes the band 0.54 eV wide at half its height in the cold, and 0.62 eV at 300 K. The two states' parabolas cross 0.04 eV up, which is the classical barrier to capture without light. Any error in HSE06's gap passes into these energies.", "No run was made at a positive charge, since the search stops where PBEsol shows no level of the defect's own for more holes, so such a state isn't ruled out.", "By this method a hole also traps itself in the perfect crystal, by 0.44 eV, so no more than the rest of its depth binds it to the defect.", "These numbers aren't settled, and are only for information. Counted from the valence-band top, the runs put the level (0/−1) at 2.24 eV.", "O₂ is taken as no richer than at 1000 K and 1 bar, and all else is at 0 K. With the Fermi level less than 1.12 eV below the conduction-band bottom its energy is below zero, so it would form until it had pushed the Fermi level back.", "The charge −1 is stable by only 0.24 eV, which is within this method's error, so it may not be stable at all. Only its likeliest places were calculated, so a lower one may have been missed. Only the nearest neighbours are listed, so longer bonds may be left out. HSE06 often makes so wide a gap too narrow, by a few tenths of an eV or, in the widest, by over 2 eV, so levels may lie further from one edge or both than is given, and one just inside the true gap may be missed. The edges' error also passes into the formation energies of charged states, and of those with a shallow or localised carrier."]}, "run_times": {"this_property": ["Our DFT code, r²SCAN single point (36 atoms, 25 k-points): 34 s on 4 vCPUs (Intel Xeon Platinum 8259CL).", "Our DFT code, HSE06 single point with band energies (36 atoms, 10 k-points, bands at 4 k-points): 4.7 min on 16 vCPUs (Intel Xeon).", "Our DFT code, r²SCAN single point with band energies (36 atoms, 36 k-points, bands at 4 k-points): 36 s on 4 vCPUs (Intel Xeon 6975P-C).", "Our DFT code, r²SCAN DFPT Γ-point phonons, permittivity and Born charges with their ground state (36 atoms, 25 k-points, further k-points of its own for the field's response): 8 s on one H100 GPU.", "pydefect, finite-size charge corrections, 15 runs: 2 to 9 s each on 4 vCPUs (AMD EPYC), summing to 57 s.", "Our DFT code, r²SCAN single point, 5 runs (1 k-point): from 45 s (72 atoms) to 83 s (73 atoms, spin-polarised, charged cell) on 4 vCPUs (Intel Xeon), summing to 4.6 min.", "Our DFT code, r²SCAN single point with band energies (36 atoms, 36 k-points, bands at 12 k-points): 82 s on 4 vCPUs (Intel Xeon).", "Its runs, timed or not, include those on the perfect crystal, and any on an element, but not those behind its hull of competing phases."]}}